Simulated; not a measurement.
{"property": "the formation energy and dipole of a step, from a vicinal face", "crystal": "fcc Ir", "terrace": "(110)", "step": "the step along [001]", "vicinal_face": "(320)", "PBEsol_sizes_ang": {"terraces' width": 6.78, "step's period": 3.84, "step's height": 1.36}, "series": ["The step along [001] on Ir(110), by the terraces' width", "The step along [001] between (110) terraces, on the (320) faces of fcc crystals, by the crystal"], "method": "Plane-wave PAW DFT in VASP 6.6.1, in r²SCAN+rVV10, PBEsol, RPBE and LDA, with the dataset Ir (made for PBE), a cutoff of 400 eV and 0.3 eV of first-order Methfessel–Paxton smearing, from which the energies are extrapolated to none. In rVV10, b is 11.95. PBEsol relaxed the atoms, keeping their symmetry, until no force passed 0.007 eV/Å, with rough real-space projectors and 32 k-points in the whole zone. Each method's energy is a single point on that structure, stretched to the method's own bulk lattice, on 144 k-points in PBEsol and as dense a mesh in the others. Each slab's energy includes a small correction for the truncation of its Ewald sum. The runs have no spin. There is no spin–orbit, zero-point or thermal term. No reconstruction was tried, though some real faces and edges have one.", "definitions": "A vicinal face is a regular staircase of terraces and steps, each one layer high. The step's energy is the face's energy less that of its terraces, for each period or length of step, so it includes the steps' interaction at this spacing. The terraces' part is read from a straight line through the energies of relaxed flat slabs of 10 to 24 layers, whose single points have 1050 k-points, at as many Ir atoms for the area projected on the terrace. That fit, and the mean that gives the terrace's work function, weight the thicker slabs more. The dipole is the fall in the work function from the flat terrace's, times the face's area for each period of step and the vacuum's permittivity, and is positive with its positive end outward. Each slab was cut from the bulk crystal with a centre of inversion, so that its two faces are alike, and no atom is held. Lengths are in Å, and atoms are listed from the outermost in. Neighbours are those within 3.25 Å as cut. An atom's move and the mean change in its distances to them are from the slab as cut. Its d centre is the mean energy of its filled d states, relative to the Fermi level.", "known_errors": "This method missed our check against 13 measured step energies, some of which are free energies at high temperature. r²SCAN+rVV10's median error was 17% (PBEsol 11%, LDA 14%, RPBE 41%), within our mark of 20%, but only 61% of clearly different pairs came in the right order, where we asked for 80%. Its eight values on Cu, Ag, Pt and Pb were all within 20%, and two on TiN(100) within 31%. On Nb(110) it was five times the measured value, whose surface probably held oxygen. Its dipoles were 28% under the measured one on Cu(111), and 76% under on Pt(111). In PBEsol tests, steps' energies on Cu(111), Cu(100), Ru(0001), Mo(110) and Ir(111) stayed within ±1.5% in slabs 16 to 24 Å thick. Al's were up to 17% higher at 18 Å than at 24 Å with a denser k-mesh and wider smearing, and their dipoles were up to 3.5 times as large, or of the other sign. From 24 to 36 Å, four of Al's then stayed within ±3%, though their dipoles still moved by 10 to 28%. One on Ir(110) varied by ±9% from 18 to 30 Å, one on Pb(100) by ±10% from 18 to 24 Å, and one on Pb(111) by ±13% from 18 to 36 Å. On wide terraces of Cu and Ag, a k-mesh 1.7 times as dense each way moved them by 1 to 3%. Relaxing in each method moved those on Cu, Ru, Mo and TiN(100) by at most 0.5%. None of 13 steps found a lower structure when shaken in a cell twice as long.", "step_energy_meV_per_period": {"r²SCAN+rVV10": 330, "PBEsol": 334, "RPBE": 280, "LDA": 343}, "step_energy_meV_per_ang": {"r²SCAN+rVV10": 85.7, "PBEsol": 87.1, "RPBE": 72.0, "LDA": 89.6}, "agreement": "The methods agree on its sign, and their range is 20% of their mean.", "changes_in_PBEsol's_energy_per_period_in_numerical_checks": {"a slab about 18 Å thick in place of 24": "-16 meV (5%)", "a k-mesh about 1.25 times as coarse each way": "+2 meV (1%)", "the two flat slabs of the nearest thicknesses in place of the line through all": "-6 meV (2%)"}, "trial_with_spin": "In r²SCAN+rVV10, on the relaxation's k-mesh and begun with 1 μB on each transition-metal atom, the thinner slab kept no moment over 0.05 μB.", "vicinal_face's_surface_energy_J_per_m2": {"r²SCAN+rVV10": 3.659, "PBEsol": 3.479, "RPBE": 2.732, "LDA": 3.641}, "vicinal_face's_work_function_eV": {"r²SCAN+rVV10": 5.03, "PBEsol": 5.05, "RPBE": 4.8, "LDA": 5.29}, "step_dipole_debye_per_period": {"r²SCAN+rVV10": -0.018, "PBEsol": -0.011, "RPBE": -0.013, "LDA": -0.01}, "change_in_PBEsol's_dipole_on_the_thinner_slab": "+0.018 debye", "in_PBEsol": {"missing_neighbours_per_period_beyond_the_terraces'": 1.0, "estimate_from_the_terrace's_energy_and_square_roots_of_neighbour_counts_meV_per_period": 399, "fall_in_the_step's_energy_by_relaxation_meV_per_period": 32, "slab": {"face": "(320)", "atoms": {"Ir": 44}, "thickness_in_the_terrace's_layers": 17.6, "cell_ang": [[3.835, 0.0, 0.0], [1.918, 6.914, 0.0], [0.0, 0.0, 34.9]], "upper_face's_atoms_that_lack_neighbours": ["Ir at 3.84 1.83 28.71; 6 neighbours; moved by +0.00 -0.03 -0.18; bonds -3.1%; d centre -2.72 eV", "Ir at 1.92 6.13 28.21; 7 neighbours; moved by +0.00 +0.01 -0.15; bonds -2.8%; d centre -3.02 eV", "Ir at 1.92 3.45 27.77; 9 neighbours; moved by +0.00 -0.01 -0.05; bonds -0.8%; d centre -3.20 eV", "Ir at 1.92 0.76 27.34; 11 neighbours; moved by +0.00 -0.04 +0.05; bonds -0.7%; d centre -3.76 eV", "Ir at 3.84 5.03 26.79; 11 neighbours; moved by +0.00 -0.02 +0.03; bonds -0.4%; d centre -3.67 eV"]}}, "terrace's_surface_energy_J_per_m2": {"r²SCAN+rVV10": 3.53, "PBEsol": 3.342, "RPBE": 2.619, "LDA": 3.501}, "terrace's_work_function_eV": {"r²SCAN+rVV10": 5.01, "PBEsol": 5.04, "RPBE": 4.78, "LDA": 5.28}, "bulk_lattices_ang": {"r²SCAN+rVV10": {"a": 3.848}, "PBEsol": {"a": 3.835}, "RPBE": {"a": 3.888}, "LDA": {"a": 3.826}}, "doubts": ["Some of these results are doubtful; see the notes after them."], "notes_on_the_results": {"doubts": ["The thinner slab moves PBEsol's dipole of -0.011 debye by 0.018, so the dipoles are only rough."]}, "run_times": ["r²SCAN+rVV10 fit of a bulk lattice, in VASP (1 atoms): 113 s on 16 vCPUs (AMD EPYC).", "PBEsol fit of a bulk lattice, in VASP (1 atoms): 34 s on 16 vCPUs (AMD EPYC).", "RPBE fit of a bulk lattice, in VASP (1 atoms): 33 s on 16 vCPUs (AMD EPYC).", "LDA fit of a bulk lattice, in VASP (1 atoms): 56 s on 16 vCPUs (AMD EPYC).", "PBEsol relaxation of a slab, in VASP, 2 runs (33 to 44 atoms): 380 to 392 s each on 32 vCPUs (AMD EPYC).", "r²SCAN+rVV10 single point of a slab, in VASP, 2 runs (33 to 44 atoms): 375 to 3,310 s each on 32 vCPUs (AMD EPYC, Intel Xeon).", "PBEsol relaxation of a slab, in VASP, 15 runs (10 to 24 atoms): 464 to 4,107 s each on 16 vCPUs (AMD EPYC, Intel Xeon).", "r²SCAN+rVV10 single point of a slab, in VASP, 19 runs (10 to 24 atoms): 1,045 to 14,156 s each on 16 vCPUs (AMD EPYC, Intel Xeon).", "PBEsol single point of a slab, in VASP, 3 runs (33 to 44 atoms): 530 to 2,166 s each on 32 vCPUs (AMD EPYC).", "PBEsol single point of a slab, in VASP, 18 runs (10 to 24 atoms): 356 to 4,240 s each on 16 vCPUs (AMD EPYC, Intel Xeon).", "RPBE single point of a slab, in VASP (44 atoms): 1,363 s on 32 vCPUs (Intel Xeon).", "RPBE single point of a slab, in VASP, 16 runs (10 to 24 atoms): 398 to 4,263 s each on 16 vCPUs (AMD EPYC, Intel Xeon).", "LDA single point of a slab, in VASP (44 atoms): 1,101 s on 32 vCPUs (Intel Xeon).", "LDA single point of a slab, in VASP, 18 runs (10 to 24 atoms): 371 to 4,477 s each on 16 vCPUs (AMD EPYC, Intel Xeon)."]}